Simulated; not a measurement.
{"formula": "Ca3Zn2Ga3", "space_group": "Cmcm", "property": "optical response and colour of a metal", "method": {"name": "r²SCAN", "program": "dft", "known_error": "In our tests on 21 metals, its reflectance near 633 nm missed the measured one by 4 percentage points in the median, but by 19 to 28 in copper, TiN and AuAl₂, and in an earlier test by 38 in VN."}, "notes": ["The spectrum is that of independent particles, without local fields or spin–orbit coupling. The free electrons' damping isn't calculated, but taken as 0.1 eV. The transitions between bands are smeared by 0.1 eV, and their lifetimes, which would smooth peaks and dips, are left out.", "A reflectance is a flat surface's at normal incidence, and the colour is that of its mirror reflection in daylight. They and ε are means over polarisations. The film is free-standing and has that mean ε, and the sunlight is AM1.5G. The sphere is far smaller than the wavelength, and a value for a range is a mean over photon energy. The dip is the lowest clear local minimum from 390 to 750 nm, and its place is only rough.", "The lowest plasmon is taken as the first energy at which ε₁ rises through zero with an ε₂ under 2, or under 5 if that zero is sharp. The strongest peak of energy loss can lie far higher. Over 8 eV ε₁ often grazes zero, so the plasmon can be many eV wide, and another zero could have counted. Its energy hasn't been tested against measurement."], "structure": {"cell": {"a": 4.419, "b": 10.749, "c": 14.859}, "sites": [["Ca", "4c", 0, 0.1231, 0.25], ["Ca", "8f", 0, 0.4062, 0.1078], ["Zn", "8f", 0, 0.2977, 0.5972], ["Ga", "4c", 0, 0.8294, 0.25], ["Ga", "8f", 0, 0.1121, 0.038]], "relaxed_in": "r²SCAN", "starting_structure": "a calculated one from the Alexandria database"}, "values": {"unscreened_plasma_energy_of_free_electrons_eV": 3.68, "least_unscreened_plasma_energy_over_polarisations_eV": 2.94, "polarisation_of_plasmon_and_onset": "along a", "lowest_plasmon_eV": 12.61, "interband_onset_eV": null, "reflectance_percent": {"450 nm": 56, "550 nm": 56, "633 nm": 61, "650 nm": 62}, "permittivity_at_633_nm": {"ε1": -7.2, "ε2": 20}, "dip_in_reflectance": {"wavelength_nm": 400, "reflectance_percent": 46}, "interband_ε2": {"0.5 eV": 56, "0.75 eV": 36, "1 eV": 21, "1.25 eV": 18, "1.5 eV": 28, "2 eV": 19, "3 eV": 9.2, "5 eV": 4.7}, "plasmonic_quality_−ε1/ε2_at_633_nm": 0.36, "colour_CIELAB": {"L*": 81, "a*": 1, "b*": 2, "C*": 2}, "sunlight_absorbed_by_an_opaque_piece_percent": 40, "daylight_through_a_10_nm_film_percent": 26, "width_of_hyperbolic_range_eV": 0.0, "absorption_of_a_small_sphere_in_water_um2_per_um3": {"400 to 700 nm": 20, "700 to 1350 nm": 5.9}, "mean_interband_ε2_from_800_to_2500_nm": 29}, "ground_state": {"method": "r²SCAN", "program": "dft", "energy_above_hull_meV_per_atom": 22, "magnetic_order": "none"}, "notes_on_the_results": {"notes": ["The free electrons' plasma energy is 3.68 eV (4.5 along a, 2.9 along b and 3.4 along c). The plasmon is given for light polarised along a, where the crystal conducts best. That polarisation's ε₁ first rises through zero at 1.31 eV, but with an ε₂ of 12 that is too damped to count as a plasmon. The lowest zero that is sharp, or has little loss, is the plasmon at 12.61 eV.", "Up to 8 eV, the mean ε₂ of the transitions between bands has a local peak of 28 at 1.6 eV. For light polarised along a, the ε₂ of the transitions between bands is already over 1 at 0.3 eV, the lowest energy that is looked at, so no onset is given. A clear window, in which it stays under 1 just above the plasmon, is looked for only where the plasmon lies under 5 eV.", "At 633 nm, depending on the polarisation, it reflects 57% along a, 61% along b and 65% along c, a contrast of 7 points by the unrounded values.", "The absorption of a small sphere of it in water has no strong, clear peak between 0.5 and 5 eV, but rises to 110 μm² per μm³ by 5 eV. The sphere's plasmon needs ε₁ near −3.5 and a small ε₂.", "From 3.19 eV to 3.42 eV, ε₁ is negative for one polarisation and positive for another, and that is the widest of several such stretches. But to count as hyperbolic it has to be larger in size than ε₂ in both, and no such range is 0.05 eV wide. Within that stretch it comes nearest at 3.28 eV, where ε is −2.5 + 12i along a, −5.6 + 10i along b and 0.67 + 9.3i along c."]}, "run_times": {"this_property": ["r²SCAN single point with independent-particle optics (16 atoms, 160 k-points, 40-point k-mesh for the optics, 226 bands, k·p interpolation between the k-points): 3.8 min on 4 vCPUs (AMD EPYC)."]}}